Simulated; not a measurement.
{"property": "formation energy and charge levels of a defect in a 2D semiconductor or insulator", "host": "monolayer SnO (litharge type)", "formula": "SnO", "defect": "Br on a site of O", "symbol": "Br_O", "series": ["Atoms on a site of O, in monolayer SnO, with what is put in changing", "Monolayers with Br on the site of an anion, with the host changing"], "method": "Plane-wave PAW DFT in our DFT code, on a free-standing monolayer that repeats only in its plane, with no symmetry and no vibrations. r²SCAN+rVV10 made 102 rough relaxations in a cell of 64 sites at one k-point, from different sites, remade bonds, random moves and net spins, and from the lowest neutral shapes among 120 relaxations in a learned potential. The search had no starts from the learned potential PET-MAD. In 3,051 other cases its starts gave a neutral form over 0.1 eV (4% of a typical gap) below the other first starts' in 1.0%, and such a form of another defect in 2.4%. That test covered only neutral states. r²SCAN+rVV10 relaxed the lowest few at each charge in the main cell of 100 sites at Γ, and HSE06, which has no dispersion here, relaxed the lowest few of those, and each charge's shape at the next. r²SCAN+rVV10 also tried HSE06's lowest. rev-vdW-DF2 relaxed only r²SCAN+rVV10's lowest, or failing that HSE06's. Each of these three functionals has its own lattice, which is held. Forces were brought under 0.025 eV/Å. The charges from −2 to +2 were tried. The screened hybrid is a single point on HSE06's structure. It is r²SCAN with a share of exact exchange that follows the sheet's calculated screening, from 21% at short range to 100% at long range. Spin–orbit coupling is only in the values that name it, which are single points with any moment along the normal. Each listed charge's lowest state in the main cell was tested by our DFT code's search for lower electronic states. A charged cell is corrected to a lone defect by our own form of the dielectric-slab correction (after Komsa and others, Phys. Rev. X 4, 031044), with r²SCAN+rVV10's static polarisabilities and the far atoms' potentials.", "lab_check_and_known_error": "This kind missed its lab check for levels, sites and ionisation energies, and passed it for the type of doping. The levels were measured by tunnelling in Mo and W dichalcogenides on substrates, while these sheets are free, and are themselves uncertain by 0.1 to 0.35 eV. With spin–orbit shifts added, HSE06's one-electron levels missed 21 measured depths by 0.30 eV on average (14% of the gap, against a mark of 10%), mostly by being shallower, and ordered 87% of clearly different pairs rightly. Its charge transition levels missed 12 by 0.29 eV (15%), the screened hybrid's by 0.27 (14%), and both ordered only 55% rightly. HSE06 had the measured type of doping in 24 of 26 cases, and the site, shape or spin in 10 of 14, some of them measured on thicker crystals, and two hosts' ionisation energies missed by 3% on average. Before doubtful measurements were set aside those were 25 of 29, 10 of 15 and, for three hosts, 6%. No formation energy was checked against a measurement. In r²SCAN+rVV10, and mostly in Mo and W dichalcogenides, a cell about twice as large moved formation energies and levels by 0.02 eV on average (under 1% of the mean energy or gap), though a shallow carrier's can move by 0.2. In that functional VASP repeated 49 formation energies to 0.02 eV on average (0.7% of their mean size), and 99 levels to under 0.01 eV (0.3% of the gap). In 59 cases from across this kind, a search with three times the starts found an HSE06 state that was over 0.1 eV lower (4% of a typical gap) at 10 of 195 charges, by up to 0.85 eV, though at none in a Mo or W dichalcogenide.", "definitions": "A defect counts as named while its guests stay near their sites and no other atom leaves its own by most of a bond. Other defects of the same atoms, such as swaps, weren't searched in full. Charge transition levels are thermodynamic, between the lowest shapes and spins found at each charge, and include the weakly screened energy of charging a sheet in vacuum. Of the band gaps, only the screened hybrid's and G₀W₀'s have that energy too, so a level just beyond another method's edge (a negative depth) can be inside a free sheet's gap. The screened hybrid's depths can be a few tenths of an eV too large, as its gap is mostly wider than G₀W₀'s and lacks spin–orbit coupling. A substrate or a dielectric would narrow the gap, and make donors and acceptors shallower. A carrier spreads over the cell if its mean weight on the outer half of the atoms is over 60% of that on all. A charge that is only such a carrier isn't counted, and a method that doesn't hold a charge has no value for its levels. A defect that is positive at mid-gap acts as a donor, and one that is negative as an acceptor, while a neutral one may still be a deep trap. There two charges are given where a level lies within 0.1 eV, and a neutral defect's spread carrier counts as given up. The screening length is 2π times the in-plane polarisability. One-electron levels are Kohn–Sham eigenvalues above that method's valence band, aligned by the far atoms with no charge correction. They're among the ten bands on either side of the last filled one, less those that spread over the cell. Without spin or spin–orbit coupling each holds two electrons. HSE06's solid reservoirs have r²SCAN+rVV10's cells, which are scaled to its own minimum unless they hold layers, chains or molecules. In a limit that is rich in one of the host's elements, the monolayer sets the other's, and no further compound is considered. A method in which the monolayer is unstable against its elements has no such limits. Heights count from the bent sheet, and nearest atoms are in Å from the defect's middle, with z along the normal. Moments are Hirshfeld's. A small v is a vacancy.", "notes": ["The defects' structures include a slight distortion of the whole sheet.", "Br_O(+2) didn't stay as it's named, since its atoms rearranged or came loose, and its values are of the form that is described.", "Br_O(+1) didn't stay as it's named, since its atoms rearranged or came loose, and its values are of the form that is described.", "Br_O(0) didn't stay as it's named, since its atoms rearranged or came loose, and its values are of the form that is described.", "Br_O(0) is counted, in r²SCAN+rVV10 and the runs that start from it, with another shape. There: One Br lies 2.45 Å along the normal from a site of O, with 2 Sn at 2.81 Å. From it, that site's other neighbours are 4 O at 3.47 (×2) and 3.49 (×2) Å and 2 Sn at 3.86 and 3.89 Å. The sheet bends by 0.5 Å across the cell.", "Br_O(-1) didn't stay as it's named, since its atoms rearranged or came loose, and its values are of the form that is described.", "Br_O(-2) didn't stay as it's named, since its atoms rearranged or came loose, and its values are of the form that is described.", "In the screened hybrid the charge +2 isn't listed as stable, since it's the lowest only at Fermi levels where the perfect sheet itself traps carriers, or within 0.05 eV of those.", "In the screened hybrid the charge -2 isn't listed as stable, since it's the lowest only at Fermi levels where the perfect sheet itself traps carriers, or within 0.05 eV of those."], "host_values": {"lattice_constants_Å": {"HSE06": [3.778], "r²SCAN+rVV10": [3.755], "rev-vdW-DF2": [3.815]}, "bonds_in_HSE06_Å": {"Sn–O": [2.22]}, "band_gap_eV": {"HSE06": 3.99, "screened hybrid": 5.62, "r²SCAN+rVV10": 3.42, "rev-vdW-DF2": 3.05, "r²SCAN+rVV10 with spin–orbit coupling": 3.41, "G₀W₀ from r²SCAN, on HSE06's structure": 5.5}, "valence_band_from_the_vacuum_eV": {"HSE06": -6.1, "screened hybrid": -7.05, "r²SCAN+rVV10": -5.85, "rev-vdW-DF2": -5.58, "r²SCAN+rVV10 with spin–orbit coupling": -5.86}, "static_screening_length_in_r²SCAN+rVV10_Å": 35.6, "carriers_trapped_by_the_perfect_sheet": {"about": "In the same cells and methods, the sheet with no defect was searched for a pair of holes or of electrons that traps itself, from joined atoms and broken bonds, and in HSE06 for a single carrier, from a few distortions. A positive depth means that they are lower trapped than in the band, and a negative one that the state is metastable. No barrier to trapping was calculated, and none of this was checked against a measurement.", "states": [{"carriers": "an electron", "structure_in_HSE06": "Of the host's atoms, these have drawn apart: O–Sn from 2.22 to 3.40 Å (×2). The sheet bends by 0.2 Å across the cell. The largest moment is 0.62 μB, on Sn.", "transition": "(0/-1)", "below_the_conduction_band_eV": {"HSE06": 0.28, "screened hybrid": 0.99}}, {"carriers": "two electrons", "structure_in_HSE06": "Of the host's atoms, these have drawn together: Sn–Sn from 3.78 to 2.96 Å. Of the host's atoms, these have drawn apart: O–Sn from 2.22 to 3.37 Å (×2) and O–Sn from 2.22 to 3.41 Å (×2). The sheet bends by 0.2 Å across the cell.", "transition": "(0/-2)", "below_the_conduction_band_eV": {"HSE06": 0.14, "screened hybrid": 0.84, "r²SCAN+rVV10": -0.21}}, {"carriers": "a hole", "structure_in_HSE06": "No bond is made or broken. The largest moment is 0.52 μB, on Sn.", "transition": "(+1/0)", "above_the_valence_band_eV": {"HSE06": 0.01, "screened hybrid": 0.78}}, {"carriers": "two holes", "structure_in_HSE06": "One O lies 0.25 Å from the sheet's middle plane, with 1 O at 1.45 Å and 2 Sn at 2.18 and 2.20 Å. A site of O is empty, and around it Sn–Sn is 3.74, 3.85, 3.89, 4.02, 4.16 and 4.33 Å, against 3.54 and 3.78 Å in the perfect sheet. Of the host's atoms, these have drawn apart: O–Sn from 2.22 to 2.68 Å and O–Sn from 2.22 to 2.90 Å. The sheet bends by 0.3 Å across the cell.", "transition": "(+2/0)", "above_the_valence_band_eV": {"HSE06": -1.02, "screened hybrid": -0.39, "r²SCAN+rVV10": -1.55}}]}, "formation_energy_eV_per_formula_unit": {"HSE06": -2.35, "r²SCAN+rVV10": -2.63, "rev-vdW-DF2": -2.62}}, "formation_energy_when_neutral_eV": {"caution": "Some of these results are doubtful; see the notes after them.", "from solid Br (Cmce) and O₂ gas": {"HSE06": 2.62, "r²SCAN+rVV10": 2.99, "rev-vdW-DF2": 2.83}, "on the two limits": "They are lower bounds, since a guest's own compounds with the host's elements may form first, which can raise them by several eV.", "Sn-rich, with Br from solid Br (Cmce)": {"HSE06": 0.26, "r²SCAN+rVV10": 0.36, "rev-vdW-DF2": 0.21}, "O-rich, with Br from solid Br (Cmce)": {"HSE06": 2.62, "r²SCAN+rVV10": 2.99, "rev-vdW-DF2": 2.83}, "notes_on_the_results": {"caution": ["At the charge 0, r²SCAN+rVV10 has another shape or spin than HSE06, and rev-vdW-DF2 starts from that. At the charge 0 the atoms didn't stay as named."]}}, "charge_with_the_Fermi_level_at_mid_gap": {"HSE06": "+1", "screened hybrid": "+1", "r²SCAN+rVV10": "+1 or 0", "rev-vdW-DF2": "+1"}, "charges_stable_within_the_gap": {"HSE06": [1, 0, -1], "screened hybrid": [1, 0, -1]}, "charge_transition_levels": [{"transition": "(+2/+1)", "caution": "Some of these results are doubtful; see the notes after them.", "from_the_vacuum_eV": {"HSE06": -6.47, "screened hybrid": -6.6, "r²SCAN+rVV10": -6.53, "rev-vdW-DF2": -6.44, "r²SCAN+rVV10 with spin–orbit coupling": -6.53}, "above_the_valence_band_eV": {"HSE06": -0.37, "screened hybrid": 0.45, "r²SCAN+rVV10": -0.68, "rev-vdW-DF2": -0.86, "r²SCAN+rVV10 with spin–orbit coupling": -0.67}, "below_the_conduction_band_eV": {"HSE06": 4.36, "screened hybrid": 5.17, "r²SCAN+rVV10": 4.09, "rev-vdW-DF2": 3.91, "r²SCAN+rVV10 with spin–orbit coupling": 4.08}, "notes_on_the_results": {"caution": ["In HSE06 and the screened hybrid the perfect sheet's own level for trapped holes is deeper than this one or within 0.2 eV of it, so in this step the defect holds them little better, if at all. At the charge +2 the atoms didn't stay as named. At the charge +1 the atoms didn't stay as named."]}}, {"transition": "(+1/0)", "caution": "Some of these results are doubtful; see the notes after them.", "from_the_vacuum_eV": {"HSE06": -3.95, "screened hybrid": -4.13, "r²SCAN+rVV10": -4.18, "rev-vdW-DF2": -3.92, "r²SCAN+rVV10 with spin–orbit coupling": -4.19}, "above_the_valence_band_eV": {"HSE06": 2.15, "screened hybrid": 2.92, "r²SCAN+rVV10": 1.67, "rev-vdW-DF2": 1.66, "r²SCAN+rVV10 with spin–orbit coupling": 1.67}, "below_the_conduction_band_eV": {"HSE06": 1.84, "screened hybrid": 2.7, "r²SCAN+rVV10": 1.74, "rev-vdW-DF2": 1.39, "r²SCAN+rVV10 with spin–orbit coupling": 1.74}, "notes_on_the_results": {"caution": ["At the charge 0, r²SCAN+rVV10 has another shape or spin than HSE06, and rev-vdW-DF2 starts from that. At the charge +1 the atoms didn't stay as named. At the charge 0 the atoms didn't stay as named."]}}, {"transition": "(0/-1)", "caution": "Some of these results are doubtful; see the notes after them.", "from_the_vacuum_eV": {"HSE06": -3.6, "screened hybrid": -3.7, "r²SCAN+rVV10": -3.65, "rev-vdW-DF2": -3.66, "r²SCAN+rVV10 with spin–orbit coupling": -3.67}, "above_the_valence_band_eV": {"HSE06": 2.5, "screened hybrid": 3.36, "r²SCAN+rVV10": 2.2, "rev-vdW-DF2": 1.92, "r²SCAN+rVV10 with spin–orbit coupling": 2.19}, "below_the_conduction_band_eV": {"HSE06": 1.49, "screened hybrid": 2.26, "r²SCAN+rVV10": 1.22, "rev-vdW-DF2": 1.13, "r²SCAN+rVV10 with spin–orbit coupling": 1.21}, "notes_on_the_results": {"caution": ["At the charge 0, r²SCAN+rVV10 has another shape or spin than HSE06, and rev-vdW-DF2 starts from that. At the charge 0 the atoms didn't stay as named. At the charge -1 the atoms didn't stay as named."]}}, {"transition": "(-1/-2)", "caution": "Some of these results are doubtful; see the notes after them.", "from_the_vacuum_eV": {"HSE06": -2.08, "screened hybrid": -2.25, "r²SCAN+rVV10": -2.08, "rev-vdW-DF2": -1.92, "r²SCAN+rVV10 with spin–orbit coupling": -2.11}, "above_the_valence_band_eV": {"HSE06": 4.02, "screened hybrid": 4.81, "r²SCAN+rVV10": 3.77, "rev-vdW-DF2": 3.67, "r²SCAN+rVV10 with spin–orbit coupling": 3.75}, "below_the_conduction_band_eV": {"HSE06": -0.03, "screened hybrid": 0.81, "r²SCAN+rVV10": -0.36, "rev-vdW-DF2": -0.62, "r²SCAN+rVV10 with spin–orbit coupling": -0.34}, "notes_on_the_results": {"caution": ["In HSE06 and the screened hybrid the perfect sheet's own level for trapped electrons is deeper than this one or within 0.2 eV of it, so in this step the defect holds them little better, if at all. At the charge -1 the atoms didn't stay as named. At the charge -2 the atoms didn't stay as named."]}}], "agreement_of_the_methods": "HSE06, r²SCAN+rVV10 and rev-vdW-DF2 agree on the sign of the formation energy from the elements, and span 0.37 eV, or 12% of the largest. HSE06, screened hybrid, r²SCAN+rVV10 and rev-vdW-DF2 agree on its charge at mid-gap, though a level lies close to there. From the vacuum, the 4 functionals' (+2/+1) levels span 0.16 eV, or 4% of HSE06's gap. From the vacuum, the 4 functionals' (+1/0) levels span 0.26 eV, or 7% of HSE06's gap. From the vacuum, the 4 functionals' (0/-1) levels span 0.10 eV, or 3% of HSE06's gap. From the vacuum, the 4 functionals' (-1/-2) levels span 0.33 eV, or 8% of HSE06's gap.", "states": [{"charge": 2, "method": "HSE06", "net_spin_μB": 1, "structure": "One Br lies 1.96 Å beyond the sheet's outer plane of atoms, bridging two atoms, with 2 Sn at 2.81 and 2.96 Å. A site of O is empty, and around it Sn–Sn is 3.80 (×2), 3.83, 3.93 (×2) and 4.10 Å, against 3.54 and 3.78 Å in the perfect sheet. The sheet bends by 0.2 Å across the cell.", "largest_moments_μB": ["Sn 0.44", "Br 0.24", "O 0.11", "O 0.09"], "Bader_charges_e": ["Br -0.54"], "one_electron_levels_in_the_gap_eV": {"HSE06": ["0.37: up, filled, 50% on Sn, 28% on O, 22% on Br", "3.30: up, empty, 70% on Sn, 30% on O", "3.38: up, empty, 69% on Sn, 28% on O", "3.77: up, empty, 71% on Sn, 29% on O", "3.85: up, empty, 70% on Sn, 30% on O", "3.88: up, empty, 69% on Sn, 30% on O", "1.95: down, empty, 51% on Sn, 27% on O, 23% on Br", "3.30: down, empty, 70% on Sn, 30% on O", "3.39: down, empty, 69% on Sn, 28% on O", "3.77: down, empty, 71% on Sn, 29% on O", "3.85: down, empty, 70% on Sn, 30% on O", "3.88: down, empty, 69% on Sn, 30% on O"], "r²SCAN+rVV10 with spin–orbit coupling": ["0.23: filled", "1.24: empty", "2.61 (×2): empty", "2.72 (×2): empty", "3.16 (×2): empty", "3.25 (×3): empty", "3.27: empty"]}, "charge_correction_eV": 2.86, "nearest_atoms": ["Br -2.03 -0.42 -3.08", "O 3.63 1.91 0.07", "O 3.44 -1.27 -0.11", "Sn 3.89 0.39 -1.35", "Sn 0.09 0.59 -1.28", "O 0.25 -1.12 -0.01", "Sn 1.90 -1.57 1.27", "O 0.41 2.38 0.26", "Sn 2.15 2.52 1.45", "Sn -3.60 0.59 -0.99", "O -1.69 0.76 -0.11"], "next_states_found": [{"higher_by_eV": {"HSE06": 0.02}, "net_spin_μB": 1, "structure": "One Br lies 2.00 Å beyond the sheet's outer plane of atoms, leaning from its nearest atom, with 1 Sn at 2.67 Å. A site of O is empty, and around it Sn–Sn is 3.80, 3.82, 3.88 (×2), 3.90 and 3.96 Å, against 3.54 and 3.78 Å in the perfect sheet. Of the host's atoms, these have drawn apart: O–Sn from 2.22 to 2.69 Å, O–Sn from 2.22 to 2.77 Å and O–Sn from 2.22 to 2.84 Å. The sheet bends by 0.2 Å across the cell."}]}, {"charge": 1, "method": "HSE06", "net_spin_μB": 0, "structure": "One Br lies 1.98 Å beyond the sheet's outer plane of atoms, leaning from its nearest atom, with 1 Sn at 2.64 Å. A site of O is empty, and around it Sn–Sn is 3.79, 3.81, 3.85, 3.94, 4.07 and 4.24 Å, against 3.54 and 3.78 Å in the perfect sheet. Of the host's atoms, these have drawn apart: O–Sn from 2.22 to 2.91 Å. The sheet bends by 0.2 Å across the cell.", "Bader_charges_e": ["Br -0.63"], "one_electron_levels_in_the_gap_eV": {"HSE06": ["0.08: filled, 57% on Sn, 39% on O", "3.32: empty, 70% on Sn, 30% on O", "3.47: empty, 70% on Sn, 27% on O", "3.82: empty, 71% on Sn, 29% on O", "3.89: empty, 69% on Sn, 31% on O"], "r²SCAN+rVV10 with spin–orbit coupling": ["0.10 (×2): filled", "2.65 (×2): empty", "2.82 (×2): empty", "3.21 (×2): empty", "3.31 (×2): empty"]}, "charge_correction_eV": 0.71, "nearest_atoms": ["Br -1.69 -0.72 -3.28", "O 3.10 -0.93 -0.15", "O 3.30 2.25 0.03", "Sn 1.50 -1.21 1.16", "Sn 3.57 0.72 -1.37", "O -0.08 -0.96 -0.26", "Sn -0.27 0.72 -1.58", "Sn 1.80 2.84 1.45", "O 0.04 2.87 0.35", "O -2.01 1.02 -0.39"], "next_states_found": [{"higher_by_eV": {"HSE06": 0.23}, "net_spin_μB": 0, "structure": "One Br lies 2.25 Å along the normal and 0.87 Å sideways from a site of O, with 3 Sn at 2.87 and 2.94 (×2) Å. From it, that site's other neighbours are 1 Sn at 4.37 Å. Of the host's atoms, these have drawn apart: O–Sn from 2.22 to 2.72 Å. The sheet bends by 0.6 Å across the cell."}]}, {"charge": 0, "method": "HSE06", "net_spin_μB": 1, "structure": "One Br lies 2.01 Å beyond the sheet's outer plane of atoms, leaning from its nearest atom, with 1 Sn at 2.69 Å. A site of O is empty, and around it Sn–Sn is 3.60, 3.67, 3.71, 3.73, 3.78 and 4.00 Å, against 3.54 and 3.78 Å in the perfect sheet. Of the host's atoms, these have drawn apart: O–Sn from 2.22 to 2.89 Å. The sheet bends by 0.2 Å across the cell.", "largest_moments_μB": ["Sn 0.44", "Sn 0.14", "Sn 0.08", "Sn 0.08"], "Bader_charges_e": ["Br -0.66"], "one_electron_levels_in_the_gap_eV": {"HSE06": ["0.10: up, filled, 57% on Sn, 37% on O, 5% on Br", "1.71: up, filled, 74% on Sn, 23% on O", "3.39: up, empty, 74% on Sn, 25% on O", "3.88: up, empty, 70% on Sn, 30% on O", "3.93: up, empty, 70% on Sn, 29% on O", "0.04: down, filled, 58% on Sn, 39% on O", "0.10: down, filled, 57% on Sn, 38% on O, 5% on Br", "2.90: down, empty, 74% on Sn, 23% on O", "3.56: down, empty, 73% on Sn, 26% on O", "3.91: down, empty, 70% on Sn, 29% on O"], "r²SCAN+rVV10 with spin–orbit coupling": ["0.06: filled", "0.15 (×2): filled", "1.60: filled", "2.54: empty", "3.17: empty", "3.21: empty", "3.33 (×2): empty", "3.36: empty"]}, "nearest_atoms": ["Br -1.65 -0.69 -3.31", "Sn 1.52 -0.99 1.16", "O 3.26 -0.84 -0.03", "Sn 1.64 2.61 1.16", "Sn 3.66 0.80 -1.32", "O -0.11 -0.93 -0.27", "Sn -0.34 0.80 -1.50", "O 3.76 2.54 -0.11", "O -0.32 2.96 0.42", "O -2.16 0.93 -0.35"], "next_states_found": [{"higher_by_eV": {"HSE06": 0.1}, "net_spin_μB": 1, "structure": "One Br lies 2.49 Å along the normal and 0.05 Å sideways from a site of O, with 2 Sn at 2.83 Å. From it, that site's other neighbours are 2 Sn at 3.89 and 3.91 Å. Around a taken site of O, Sn–Sn has closed from 3.78 to 3.24 Å. The sheet bends by 0.4 Å across the cell."}]}, {"charge": -1, "method": "HSE06", "net_spin_μB": 0, "structure": "One Br lies 2.04 Å beyond the sheet's outer plane of atoms, leaning from its nearest atom, with 1 Sn at 2.78 Å. A site of O is empty, and around it Sn–Sn is 3.22, 3.30, 3.55, 3.70, 3.74 and 3.83 Å, against 3.54 and 3.78 Å in the perfect sheet. The sheet bends by 0.3 Å across the cell.", "Bader_charges_e": ["Br -0.71"], "one_electron_levels_in_the_gap_eV": {"HSE06": ["0.02: filled, 60% on Sn, 39% on O", "0.09: filled, 56% on Sn, 35% on O, 9% on Br", "0.14 (×2): filled, 56% on Sn, 34% on O, 9% on Br", "1.56: filled, 80% on Sn, 19% on O", "3.62: empty, 73% on Sn, 25% on O", "3.91: empty, 71% on Sn, 29% on O", "3.96: empty, 71% on Sn, 29% on O"], "r²SCAN+rVV10 with spin–orbit coupling": ["0.03 (×2): filled", "0.11 (×2): filled", "0.20 (×2): filled", "0.27 (×2): filled", "1.38 (×2): filled", "3.04 (×2): empty", "3.38 (×2): empty"]}, "charge_correction_eV": 0.79, "nearest_atoms": ["Br -1.66 -0.72 -3.46", "Sn 1.70 -0.97 0.99", "Sn 1.82 2.58 1.06", "Sn 3.51 0.86 -1.07", "O 0.05 -0.93 -0.44", "Sn -0.17 0.80 -1.67", "O -0.07 2.80 0.06", "O 3.57 -1.26 -0.11", "O 3.82 2.89 -0.09", "O -2.00 0.90 -0.52"]}, {"charge": -2, "method": "HSE06", "net_spin_μB": 1, "structure": "One O lies 0.74 Å along the normal and 0.66 Å sideways from a site of O, with 3 Sn at 2.08 (×2) and 2.14 Å. From it, that site's other neighbours are 1 Sn at 3.45 Å. One Br lies 2.20 Å beyond the sheet's outer plane of atoms, leaning from its nearest atom, with 1 Sn at 2.76 Å. A site of O is empty, and around it Sn–Sn is 3.19 (×2), 3.56 (×2), 3.66 and 3.72 Å, against 3.54 and 3.78 Å in the perfect sheet. Those two sites are 2.67 Å apart, in one plane of atoms. Of the host's atoms, these have drawn together: Sn–Sn from 3.54 to 3.19 Å and Sn–Sn from 3.78 to 3.19 Å. Of the host's atoms, these have drawn apart: O–Sn from 2.22 to 2.81 Å and O–Sn from 2.22 to 3.46 Å. The sheet bends by 0.2 Å across the cell.", "largest_moments_μB": ["Sn 0.46", "Sn 0.21"], "Bader_charges_e": ["O -1.35", "Br -0.72"], "one_electron_levels_in_the_gap_eV": {"HSE06": ["0.06: up, filled, 58% on Sn, 38% on O", "0.09 (×2): up, filled, 61% on Sn, 36% on O", "0.14: up, filled, 56% on Sn, 34% on O, 10% on Br", "0.25: up, filled, 59% on Sn, 37% on O", "1.54: up, filled, 84% on Sn, 16% on O", "1.95: up, filled, 80% on Sn, 20% on O", "3.59: up, empty, 72% on Sn, 25% on O", "0.07: down, filled, 58% on Sn, 37% on O, 5% on Br", "0.11 (×2): down, filled, 62% on Sn, 36% on O", "0.15: down, filled, 56% on Sn, 34% on O, 10% on Br", "0.26: down, filled, 59% on Sn, 37% on O", "1.73: down, filled, 84% on Sn, 15% on O", "3.14: down, empty, 79% on Sn, 21% on O", "3.68: down, empty, 72% on Sn, 25% on O"], "r²SCAN+rVV10 with spin–orbit coupling": ["0.10 (×2): filled", "0.14 (×2): filled", "0.18 (×2): filled", "0.23 (×2): filled", "0.31 (×2): filled", "1.41: filled", "1.55: filled", "1.83: filled", "2.69: empty", "3.06: empty", "3.14: empty"]}, "charge_correction_eV": 3.12, "nearest_atoms": ["O 2.74 1.86 -0.79", "Br -2.97 -1.59 -3.57", "Sn 0.21 0.93 1.37", "Sn 3.84 1.74 0.98", "Sn 1.96 -0.12 -1.08", "Sn 2.41 3.83 -1.37", "Sn 0.11 -2.24 1.11", "Sn -1.56 -0.29 -1.59", "O -1.46 -2.11 -0.45", "O 4.16 3.85 0.07", "O 3.85 -0.41 0.09", "O -1.39 1.84 0.24", "O 0.57 3.91 -0.36", "O 1.99 -2.46 0.12", "O 5.75 1.60 -0.07"], "next_states_found": [{"higher_by_eV": {"HSE06": 2.4}, "net_spin_μB": 1, "structure": "One Br lies 2.05 Å beyond the sheet's outer plane of atoms, leaning from its nearest atom, with 1 Sn at 2.79 Å. A site of O is empty, and around it Sn–Sn is 3.21, 3.30, 3.54, 3.71, 3.75 and 3.81 Å, against 3.54 and 3.78 Å in the perfect sheet. The sheet bends by 0.3 Å across the cell."}]}], "lowest_neutral_shapes_of_the_search": [{"method": "r²SCAN+rVV10, roughly, in the small cell", "above_the_lowest_eV": 0.0, "net_spin_μB": 1, "structure": "One Br lies 2.42 Å along the normal and 0.06 Å sideways from a site of O, with 2 Sn at 2.80 Å. From it, that site's other neighbours are 4 O at 3.47 (×2) and 3.49 (×2) Å and 2 Sn at 3.83 and 3.88 Å. The sheet bends by 0.4 Å across the cell."}, {"method": "r²SCAN+rVV10, roughly, in the small cell", "above_the_lowest_eV": 0.06, "net_spin_μB": 1, "structure": "One Br lies 1.86 Å beyond the sheet's outer plane of atoms, leaning from its nearest atom, with 1 Sn at 2.75 Å. A site of O is empty, and around it O–Sn is 2.12 (×2), 2.15 (×2), 2.16, 2.18, 2.20 and 2.58 Å, against 2.21 Å in the perfect sheet. The sheet bends by 0.2 Å across the cell."}, {"method": "r²SCAN+rVV10, roughly, in the small cell", "above_the_lowest_eV": 0.18, "net_spin_μB": 1, "structure": "One O lies 0.87 Å along the normal and 0.58 Å sideways from a site of O, with 3 Sn at 2.07, 2.09 and 2.12 Å. From it, that site's other neighbours are 4 O at 2.59, 2.64, 2.83 and 2.89 Å and 1 Sn at 3.46 Å. One O lies 0.97 Å along the normal and 0.68 Å sideways from a site of O, with 3 Sn at 2.11 Å. From it, that site's other neighbours are 3 O at 2.59 (×2) and 2.95 Å and 1 Sn at 3.45 Å. One Br lies 1.80 Å beyond the sheet's outer plane of atoms, leaning from its nearest atom, with 1 Sn at 2.75 Å. A site of O is empty, and around it O–Sn is 2.08, 2.10, 2.13, 2.15, 2.17 and 2.53 Å, against 2.21 Å in the perfect sheet. Of the host's atoms, these have drawn apart: O–Sn from 2.21 to 2.74 Å and O–Sn from 2.21 to 2.88 Å. The sheet bends by 0.2 Å across the cell."}, {"method": "r²SCAN+rVV10, roughly, in the small cell", "above_the_lowest_eV": 0.24, "net_spin_μB": 1, "structure": "One O lies 0.92 Å along the normal and 0.65 Å sideways from a site of O, with 3 Sn at 2.10 (×2) and 2.13 Å. From it, that site's other neighbours are 3 O at 2.58 (×2) and 2.96 Å and 1 Sn at 3.40 Å. One Br lies 1.91 Å beyond the sheet's outer plane of atoms, leaning from its nearest atom, with 1 Sn at 2.69 Å. A site of O is empty, and around it O–Sn is 2.09, 2.12 (×2), 2.14, 2.16 and 2.43 Å, against 2.21 Å in the perfect sheet. Those two sites are 2.66 Å apart, in one plane of atoms. The sheet bends by 0.2 Å across the cell."}], "run_times": ["r²SCAN+rVV10 single point in our DFT code (64 atoms): 26 s on 4 vCPUs (AMD EPYC).", "r²SCAN+rVV10 rough relaxations of the search, up to eight in turn, in our DFT code, 17 runs (64 atoms): 164 to 5,095 s each on 4 vCPUs (AMD EPYC 9755).", "relaxations with a learned potential, and not DFT (64 atoms): 5 s on one shared H100.", "r²SCAN+rVV10 single point in our DFT code, 7 runs (100 atoms): 32 to 166 s each on 16 vCPUs (AMD EPYC, AMD EPYC 9755).", "r²SCAN+rVV10 relaxation in our DFT code, 19 runs (100 atoms): 121 to 527 s each on 16 vCPUs (AMD EPYC 9755, Intel Xeon 6975P-C).", "HSE06 single point in our DFT code (100 atoms): 16 s on one H200.", "HSE06 relaxation in our DFT code, 22 runs (100 atoms): 15 to 57 s each on one H100.", "HSE06 search for a lower electronic state in our DFT code, 7 runs (100 atoms): 31 to 41 s each on one H100.", "r²SCAN+rVV10 search for a lower electronic state in our DFT code, 6 runs (100 atoms): 200 to 335 s each on 16 vCPUs (AMD EPYC 9755).", "screened hybrid single point in our DFT code (100 atoms): 31 s on one H200.", "screened hybrid single point with a search for a lower electronic state in our DFT code, 5 runs (100 atoms): 40 to 110 s each on one H100.", "rev-vdW-DF2 single point in our DFT code (100 atoms): 28 s on 16 vCPUs (AMD EPYC).", "rev-vdW-DF2 relaxation with a search for a lower electronic state in our DFT code, 5 runs (100 atoms): 143 to 325 s each on 16 vCPUs (AMD EPYC 9755).", "r²SCAN+rVV10 spin–orbit single point in our DFT code (100 atoms): 14 s on one H100.", "r²SCAN+rVV10 spin–orbit single point with a search for a lower electronic state in our DFT code, 5 runs (100 atoms): 13 to 29 s each on one H100."]}